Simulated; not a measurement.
{"step": "SiCl4* → SiCl3* + Cl*", "covered_by": "N(CH3)2*, 5 in the cell, or 3.7 a nm²", "face": "Mo₃Si(110)", "about": "Part of a network of reactions for the thermal atomic layer deposition of Mo3Si on itself. The slab was cut from the crystal at rev-vdW-DF2's lattice (a = 4.891 Å), and is 6.7 Å thick, with its lowest 44% of atoms held and Si outermost. In rev-vdW-DF2 it had the lowest surface energy of 15 endings of 5 low-index faces that aren't polar, each in its smallest cell, at chemical potentials midway between those of the film's equilibria with its two neighbouring solids. In rev-vdW-DF2's tests of this slab with Cl, CO and an adatom, a finer k-mesh than the energies' moved an energy of adsorption by up to 0.008 eV (0.5%), a wider cell (where the site was the same) by 0.005 eV (0.3%), and more held layers by 0.05 eV (3.1%), where the percentages are of those energies' mean size.", "method": "Plane-wave PAW DFT in our DFT code. rev-vdW-DF2 made the structures and vibrations, from starts that learned potentials proposed, and r²SCAN+rVV10, optB88-vdW and RPBE are single points on those structures. optB88-vdW is close kin to rev-vdW-DF2, so their agreement shows little. RPBE has no dispersion, so it binds large fragments too weakly, to the slab and to each other. A star marks what is adsorbed. Energies are electronic, with no zero-point energy unless they say so. PET-MAD ran with D3 dispersion. The slab is Mo48Si24, with its lowest 32 atoms held, in a cell of 1.35 nm² by 27.5 Å, with a dipole correction. Its k-mesh is 2×2 shifted for structures and 3×3 shifted for energies, which are extrapolated from a Gaussian smearing of 0.2 eV. Each energy had a search for lower electronic states. rev-vdW-DF2's also tested for a magnet, and the other methods have spin only where it found one. In a bond or a structure the slab's atoms are marked (s) and the layer's (l), and z is from the slab's highest atom under the layer alone. Atoms count as bonded within 1.22 times the sum of their covalent radii plus 0.1 Å, and hollows of different stacking aren't told apart. Wavenumbers are with the slab held still, so by the reduced mass the stretch of a bond to one of its atoms is too low, by up to about half where that atom is much the lighter. The layer is held still too, so the stretch of a heavy atom's bond to one of its light atoms can be several times too low. The layer's copies are spectators, and whatever the equation names is added to them. Every structure has that same count, which stay whole on the slab but are arranged anew, and its energy is taken against the layer alone, as its own search arranged it, which needn't be the lowest way. What is added can squeeze the spectators into the rest of a small cell, which can cost more than on a wide face at this coverage. Only a metal atom that is added, bare or in a complex, may bond to spectators, and not if one of its ligands is their like. Any other bond to one counts as another species, and so as another step. Whether such a layer would form, or last at a process's temperature, isn't tested here. Each reactant and product is at its lowest found, in a cell of its own with the whole layer. But SiCl4* was sought by landing the free molecule, so a lower form may lie behind a barrier. A path may pass through such a form, and the values still count from the given one.", "the_layer_alone_in_rev-vdW-DF2": {"copies_by_their_bonds": {"N to 1 Mo and 1 Si": 3, "N to 1 Si": 2}}, "search": "The learned potential PET-MAD began 18 scans and 40 guesses with the bonds half made, tried tops in 128 further arrangements of the spectators, and refined the lowest. DFT tried 3 of its lowest paths, and a lower one may exist. Moves between sites, of the spectators too, are taken to be faster than the step.", "known_errors": ["Against 15 barriers of small molecules on Ru, Rh, Ir and NiAl, derived from measurements (three are those of functionals that match molecular beams, one of them RPBE), the mean absolute error was 0.41 eV (46% of the mean size) in rev-vdW-DF2, 0.50 (55%) in r²SCAN+rVV10, 0.35 (39%) in optB88-vdW and 0.16 (18%) in RPBE. On average rev-vdW-DF2 put the 7 from the gas 0.56 eV (77%) too low, the 5 splittings on the surface 0.29 eV (31%) too low and the 3 recombinations 0.28 eV (22%) too high. In rev-vdW-DF2, 29 differences between them of over 0.2 eV (0.87 on average) were 58% off, and 86% had the right sign. So rev-vdW-DF2 missed our pass mark (0.2 eV and 25%, with differences under 50% off and 85% right in sign). RPBE met it. Trends between faces are barely tested. No measured case had a halogen, a precursor or a large ligand, or was on Mo or a silicide.", "That check is of clean faces. Among spectators only two values were checked, water's binding among O on Ru and CO's barrier to burning among O on Rh (with 0.44 of a layer, against the measured 0.5), and the mean absolute error was 0.18 eV (20% of the mean size) in rev-vdW-DF2, 0.33 (37%) in r²SCAN+rVV10, 0.18 (21%) in optB88-vdW and 0.27 (30%) in RPBE. These are too few for a pass.", "A lower arrangement may exist. A fragment that is no step's reactant has seldom had such a start.", "Of 161 random states and tops on covered faces, a search twice as long from another seed found one lower by over 0.1 eV for 29 (18%), by 1.12 eV at most, and only a higher one for 25. It found one for 1 of the 2 that had none.", "In 14 random cases with no spin in the narrower cells, VASP's r²SCAN+rVV10 gave the saddles' heights over their two ends within 0.008 eV of this program's on average (1.0% of their mean size), and 0.04 eV at worst."], "outcome": "The top is a saddle that was converged on DFT's forces, with a negative curvature along its mode. DFT relaxations from its two sides gave the structures before and after it. Those could stop at 0.05 eV/Å, so either may be a shelf and no true minimum. It's the highest point of a path of several stages, not all of which DFT followed. The reactants are still whole on both sides of this saddle, so it only changes how they're bound. A further search went on from there towards the products, and its top lies 0.65 eV lower in rev-vdW-DF2.", "top_above_the_reactants_eV": {"covered": {"rev-vdW-DF2": 1.16, "r²SCAN+rVV10": 1.16, "optB88-vdW": 1.12, "RPBE": 2.58, "range": "1.46 eV, 97% of their mean size (0.04 eV without RPBE)"}, "clean": {"rev-vdW-DF2": 0.26, "r²SCAN+rVV10": 0.35, "optB88-vdW": 0.33, "RPBE": 0.62}}, "top_above_the_free_molecule_eV": {"covered": {"rev-vdW-DF2": 0.85, "r²SCAN+rVV10": 0.83, "optB88-vdW": 0.68, "RPBE": 2.76, "range": "2.08 eV, 162% of their mean size (0.17 eV without RPBE)", "signs": "agree"}, "clean": {"rev-vdW-DF2": -0.17, "r²SCAN+rVV10": -0.12, "optB88-vdW": -0.21, "RPBE": 0.92}}, "rise_of_the_top_from_the_clean_face_eV": {"rev-vdW-DF2": 1.02, "r²SCAN+rVV10": 0.95, "optB88-vdW": 0.89, "RPBE": 1.84, "range": "0.95 eV, 81% of their mean size (0.13 eV without RPBE)", "signs": "agree"}, "rates": {"about": "By transition-state theory, at kT/h over the highest in free energy of the top and the two sides, with no tunnelling, diffusion or count of equivalent paths. Where two fragments meet, a constant is per site, and is to be multiplied by both coverages. The adsorbate's atoms vibrate harmonically on a rigid slab, with imaginary modes and those under 50 cm⁻¹ raised to that, which understates the entropy of what is loosely bound. They leave out the layer's own vibrations and the entropy of its arrangements. The products apart have no energy here, so no rise to them is counted.", "°C": [200, 300, 400], "forward": {"rev-vdW-DF2_zero_point_change_to_the_top_eV": -0.02, "rev-vdW-DF2_prefactor_over_the_top_at_300_°C_per_s": "3.2e+11", "log10_rate_constant_per_s": {"rev-vdW-DF2": [-0.7, 1.5, 3.0], "r²SCAN+rVV10": [-0.7, 1.4, 3.0], "optB88-vdW": [-0.3, 1.8, 3.2], "RPBE": [-15.8, -11.1, -7.7], "range": [15.5, 12.9, 10.9], "range_without_RPBE": [0.4, 0.4, 0.2]}}, "from_the_gas": {"about": "Of an ideal gas that is trapped at every collision, and then either leaves or takes this step, on 15 sites a nm². It assumes a free way to where the path begins, which may be a ready hole in the layer, so the real chance may be orders of magnitude lower.", "collisions_per_site_and_s_at_10_Pa": [6200.0, 5600.0, 5200.0], "log10_chance_per_collision_if_the_way_in_is_free": {"rev-vdW-DF2": [-13.7, -11.9, -10.7], "r²SCAN+rVV10": [-13.5, -11.8, -10.5], "optB88-vdW": [-11.9, -10.4, -9.4], "RPBE": [-34.1, -28.8, -25.0], "range": [22.2, 18.4, 15.6], "range_without_RPBE": [1.8, 1.5, 1.3]}}}, "in_rev-vdW-DF2": {"apart": {"SiCl4*": "it lies clear of the slab", "Cl*": "Cl to 1 Mo"}, "along_the_path": {"before": {"eV_against_the_top_on_the_structures_mesh": -0.99, "parting_Si2–Cl5_Å": 2.04, "bonded": "it lies clear of the slab"}, "top": {"eV_against_the_top_on_the_structures_mesh": 0.0, "parting_Si2–Cl5_Å": 2.13, "bonded": "Cl to 1 Mo"}, "after": {"eV_against_the_top_on_the_structures_mesh": -0.71, "parting_Si2–Cl5_Å": 2.52, "bonded": "Si to 1 Si; Cl to 1 Mo (×2)"}}, "at_the_top": {"bonds_to_the_slab_Å": {"Cl5–Mo(s)": [2.78]}, "own_bonds_Å": {"Cl1–Si2": 2.07, "Si2–Cl3": 2.07, "Si2–Cl4": 2.08, "Si2–Cl5": 2.13}, "bader_charge_e": -0.24, "bader_charges_e": {"Cl1": -0.72, "Si2": 2.65, "Cl3": -0.73, "Cl4": -0.72, "Cl5": -0.72}, "work_function_eV": {"the_layer_alone": 3.42, "with_it": 3.78}, "wavenumbers_cm-1": "108i 40 58 90 91 113 145 157 165 197 209 297 476 511 537", "to_the_nearest_spectators_Å": ["Cl5–H(l) 2.47", "Cl3–H(l) 2.86", "Cl3–H(l) 2.87"], "structure_Å": "Cl1 0.00 0.00 3.14; Si2 -2.05 -0.10 2.91; Cl3 -2.63 -2.01 2.35; Cl4 -2.68 0.06 4.88; Cl5 -3.24 1.43 2.03; Mo(s) -3.65 0.98 -0.69; H(l) -5.31 0.21 2.60; H(l) -0.23 -3.40 3.06; H(l) -3.87 -4.57 2.81"}}, "notes": ["On the clean face, the reactants are still whole on both sides of the saddle, so it only changes how they're bound.", "In RPBE the reactant lies above the free molecule at this structure, so barriers and rates from that state mean little there."], "run_times": ["a search for a fragment's layers with the learned potential PET-MAD (162 atoms): 3,865 s on 16 vCPUs (AMD EPYC).", "anneals by molecular dynamics, and relaxations with a learned potential, and not DFT (117 atoms): 123 s on one shared H100.", "relaxations with a learned potential, and not DFT (117 atoms): 2 s on one shared H100.", "rev-vdW-DF2 relaxation of a slab in our DFT code, 5 runs (117 atoms): 153 to 714 s each on 16 vCPUs (AMD EPYC, Intel Xeon).", "rev-vdW-DF2 single point on a slab in our DFT code, with a search for lower electronic states, 4 runs (117 to 122 atoms): 32 to 1,393 s each on 16 vCPUs (AMD EPYC, Intel Xeon).", "a search for a fragment's poses with the learned potential PET-MAD (77 atoms): 465 s on 16 vCPUs (AMD EPYC).", "a search for a step's saddles with the learned potential PET-MAD, 3 runs (77 to 122 atoms): 1,714 to 3,567 s each on 16 vCPUs (AMD EPYC).", "a search for a fragment's poses among spectators with the learned potential PET-MAD (122 atoms): 461 s on 16 vCPUs (AMD EPYC).", "rev-vdW-DF2 search for a saddle and its ends in our DFT code, with the learned potential PET-MAD choosing the steps, 2 runs (122 atoms): 1,415 to 2,227 s each on 16 vCPUs (AMD EPYC, Intel Xeon).", "r²SCAN+rVV10 single point on a slab in our DFT code, with a search for lower electronic states, 2 runs (117 to 122 atoms): 159 to 188 s each on 16 vCPUs (AMD EPYC).", "optB88-vdW single point on a slab in our DFT code, with a search for lower electronic states, 2 runs (117 to 122 atoms): 73 to 84 s each on 16 vCPUs (AMD EPYC).", "RPBE single point on a slab in our DFT code, with a search for lower electronic states, 2 runs (117 to 122 atoms): 49 to 218 s each on 16 vCPUs (AMD EPYC, Intel Xeon).", "rev-vdW-DF2 force constants of an adsorbate by finite differences in our DFT code (122 atoms): 831 s on 16 vCPUs (Intel Xeon)."]}